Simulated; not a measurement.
{"formula": "Rb3KCu2F9", "space_group": "P-3m1", "property": "magnetic ground state among collinear orders", "method": {"name": "r²SCAN", "program": "dft", "known_error": "On insulators without a U in our tests, it told rightly whether a magnet has a net moment or is an antiferromagnet in 124 of 135, missed measured ordered moments by 0.4 μB on average, and gave an order to 9 of 22 that really have none. Its competing phases and elements may have used any of our builds. Put on one zero, their energies agreed within 0.13 meV per atom in nine of ten, but about one magnetic run in fifty ended in another state."}, "notes": ["The moments are spins alone, and a site's is that within a sphere whose radius is about 0.4 of its atom's shortest bond.", "A label such as F1 counts that element's sites, in the structure's order."], "caution": "Some of these results are doubtful; see the notes after them.", "values": {"magnetic_order": "antiferromagnetic", "kind_of_order_is_decided_in_this_method": true, "net_moment_μB_per_formula_unit": 0.0, "site_moments_μB": {"Cu": [0.98, -0.98], "F1": [0.12, -0.12, 0.0], "F2": [0.12, -0.12, 0.06, -0.06]}, "list_of_orders": [{"order": "the ground state's order (spins opposed in 2/3 of the Cu–Cu pairs at 4.09 Å, 1/3 at 6.38 Å and none at 7.22 Å)", "energy_meV_per_magnetic_atom": -35}, {"order": "spins opposed in 2/3 of the Cu–Cu pairs at 4.09 Å, 2/3 at 6.38 Å and none at 7.22 Å", "energy_meV_per_magnetic_atom": -35}, {"order": "spins opposed in 1/3 of the Cu–Cu pairs at 4.09 Å, 2/3 at 6.38 Å and all at 7.22 Å", "energy_meV_per_magnetic_atom": -26}, {"order": "spins opposed in 1/3 of the Cu–Cu pairs at 4.09 Å, 1/3 at 6.38 Å and 2/3 at 7.22 Å", "energy_meV_per_magnetic_atom": -24}, {"order": "parallel spins", "energy_meV_per_magnetic_atom": 0}, {"order": "spins opposed in all of the Cu–Cu pairs at 4.09 Å, none at 6.38 Å and all at 7.22 Å", "energy_meV_per_magnetic_atom": 64}]}, "structure": {"cell": {"a": 5.946, "c": 7.593}, "sites": [["Rb", "1a", 0, 0, 0], ["Rb", "2d", "1/3", "2/3", 0.3311], ["K", "1b", 0, 0, 0.5], ["Cu", "2d", "1/3", "2/3", 0.8552], ["F", "3e", 0.5, 0, 0], ["F", "6i", 0.1829, 0.8171, 0.7099]], "relaxed_in": "r²SCAN", "starting_structure": "a calculated one from the Alexandria database"}, "ground_state": {"method": "r²SCAN", "program": "dft", "energy_above_hull_meV_per_atom": 29}, "notes_on_the_results": {"notes": ["By their coarse meshes of k-points, the list's energies can be several meV off.", "Spins are opposed in 2/3 of the Cu–Cu pairs at 4.08 Å. The spins form (101) layers 1.6 to 2.7 Å apart, two up and two down. The pairs that F bridges at over 140° are Cu–F–Cu at 4.08 Å (180°), 2/3 opposed.", "This is the lowest state found from 14 collinear starts. The list's distances and energies, per Cu, are from rougher runs with fewer k-points, on the structure to which parallel spins first relaxed. With the two compared states relaxed and with the full k-points, this state lies 47 meV per Cu below parallel spins. The list leaves out further states, from −24 up. In the list, the states at −26, −24, 0 and +64 are metals.", "The starting structure's symmetry leaves electrons in a partly filled degenerate level, which this order's lower symmetry splits. Parallel spins weren't found with it split alike, so the difference between the two isn't a coupling of spins alone.", "In its magnetic order, a distortion strains the crystal by up to 2.0% and shifts atoms by up to 0.05 Å, which is averaged out in the structure that is given. Before that averaging, Cu has 6 F at 1.87 to 2.09 Å.", "Without a U, the gap in r²SCAN of a compound with moments on an open d shell can be several times too narrow."]}}